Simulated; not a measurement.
{"title": "Dissociative adsorption, on bare monoclinic WO₃(001): Si₂Cl₆ dissociates at its bond to SiCl₃", "sort": "dissociative adsorption", "process": "Steps of this sort occur in chemical vapour and atomic layer deposition. These molecules and this surface are one of many combinations that were calculated for comparison, and need not be a working process.", "equation": "Si₂Cl₆ → SiCl₃* + SiCl₃*", "notation": "A star marks what is bound to the surface. SiCl₃ is trichlorosilyl.", "surface": "bare monoclinic WO₃(001)", "molecules": ["Si₂Cl₆, hexachlorodisilane (HCDS)"], "series": [{"series": "on several surfaces: Si₂Cl₆ dissociates at its bond to SiCl₃", "what_changes": "the surface", "here": "bare monoclinic WO₃(001)"}], "method": {"slab": "The slab was cut from the bulk crystal, with 4 layers of octahedra, of which the lowest 2 are held. Half of the outer W keep their upright O. Its back is bare and relaxed. The cell has r²SCAN+rVV10's own lattice constants. The crystal's relaxed lattice is up to 2.5% from the measured one (Acta Cryst. B 25, 1420), and the slab's W planes lie 3 to 4% further apart than in that relaxed crystal. For this record DFT relaxed all but the 64 held atoms of the slab's 128 (W₃₂O₉₆), in a periodic cell of 10.42 by 10.42 Å at 90° (1.08 nm²) that is 32.5 Å high.", "dft": "Plane-wave PAW DFT in our DFT code, with a cutoff of 540 eV (around which the plane waves fade out), a 2×2 mesh of k-points shifted from Γ by 0.5 and 0.5 of a step, Gaussian smearing of 0.01 eV and a dipole correction. Each gas is one molecule in a box, at the same cutoff. Structures were converged on r²SCAN+rVV10's own forces, to 0.03 eV/Å unless a doubt says otherwise, by our optimiser, in which a learned potential only chooses the next point. Each energy is then a single point with a search for lower electronic states, magnetic ones included. The values in HSE06-D3(BJ), rev-vdW-DF2, RPBE and ωB97M-V are such single points on r²SCAN+rVV10's structures, and not those methods' own minima or saddles. RPBE has no dispersion term, so can put a state that dispersion binds, as it does a large adsorbed molecule, far too high.", "search": "Paths were searched with the potential PET-MAD (PET-MAD-S 1.6, learned from r²SCAN without spin), with D3(BJ) added. From 5 choices of reacting atoms it relaxed 336 poses with the bonds half made, tried to climb from 61 of them to saddles, and drove the bonds from 78 other starts, and found 4 paths, repeats included. The choices were of these sorts: with the molecule's Si brought to an O atom bonded to one W, and its Si to a W atom bonded to five O; with the molecule's Si brought to an O atom bonded to two W, and its Si to a W atom bonded to five O, across the bond between those; with the molecule's Si brought to an O atom bonded to two W, and its Si to a W atom bonded to five O. A second learned potential made 176 further searches for saddles and relaxed 200 poses of the adsorbed gas. One of the lowest paths was then tried in DFT. A path, or another reaction altogether, may exist.", "zero_point_terms": "They are harmonic, from the vibrations of 16 atoms at and around the reacting bonds, with all the others held. Each is for r²SCAN+rVV10's own states, and needn't suit a method whose value is between others.", "warnings": "The optimiser's points go through the program's interface for dynamics, which can warn of a trajectory's energy whenever the search jumps to an unrelated structure. A real change of electronic state at a given structure shows against its single point, and is then listed as a doubt."}, "known_errors": ["This sort of step missed our check against measurements. Against 2 measured activation energies of water's and methanol's sticking on Si(001), with zero-point terms added, r²SCAN+rVV10 was off by 0.45 eV on average (123% of their mean size), and too low in each. On the same structures the error was 0.27 eV (74%) in HSE06-D3(BJ), 0.33 eV (92%) in rev-vdW-DF2, 0.15 eV (40%) in RPBE. An apparent activation energy of sticking is only a rough measure of the saddle's energy from the gas. No precursor was checked.", "In 97 random steps of this kind, searched with one potential, a second search with twice the tries found a path more than 0.1 eV lower, or one with no barrier, in 16, where barriers averaged 0.9 eV. Three slower ones hadn't ended, and neither search can find a mechanism that wasn't among its routes.", "On our structures, mostly of non-metals, VASP's single points repeated 133 of r²SCAN+rVV10's barriers to 0.008 eV on average (1% of their mean size), and 159 reaction energies to 0.012 eV (1%). A finer k-mesh moved such values by under 0.01 eV on average (under 1%), and by 0.17 eV at most.", "Energies are electronic ones, extrapolated to no smearing, with no zero-point, thermal or entropy terms and no spin–orbit coupling. They hold for this slab and coverage, and the slab's size wasn't varied for this case."], "reacting_bonds": {"where_the_product's_search_began": "with the molecule's Si brought to an O atom bonded to one W, and its Si to a W atom bonded to five O", "bonds_to_form": ["Si129–O127", "Si131–W110"], "bonds_to_break": ["Si129–Si131"]}, "outcome": "No path for this step was found, so the barrier is unknown. One search ended thus: “The search hadn't ended after 540 DFT calculations.” The product is the lowest that a separate search with the potential found, relaxed by DFT.", "values": [{"quantity": "barrier", "definition": "No path was found.", "eV": null}, {"quantity": "adsorption energy", "definition": "The energy of the adsorbed complex less that of the reactants apart. It's negative where the gas binds, before it reacts. Only places near the reacting sites were searched.", "eV": {"r²SCAN+rVV10": -0.75, "HSE06-D3(BJ)": -0.89, "rev-vdW-DF2": -0.58, "RPBE": 0.62}, "agreement": "The slab's 3 methods with dispersion agree on the sign, and span 0.31 eV, or 41% of r²SCAN+rVV10's value. RPBE, without dispersion, has the opposite sign to r²SCAN+rVV10.", "zero_point_term_to_add_eV": {"r²SCAN+rVV10": 0.02}}, {"quantity": "reaction energy", "definition": "The energy of the surface after the step less that of the reactants apart. It's negative where the step releases energy.", "eV": null}], "notes": ["HSE06-D3(BJ)'s values are less sure, since the program warned of the surface before the step, the adsorbed complex and the surface after the step (dispersion reference change, gap may close).", "RPBE's values are less sure, since the program warned of the surface after the step (uncompensated moments)."], "states": {"about": "All of these are r²SCAN+rVV10's, unless a key names another method. An atom's number is its place in the cell, and a bonded neighbour is any atom within about 1.3 times the sum of the covalent radii, which at a saddle can be a mere contact. Energies count from the surface before the step, with any arriving gas far away. A slab's gap and edges are those of the whole thin slab at its k-points, surface states and underside included, so they aren't the material's own. Those points omit Γ, so they can overstate even the slab's gap, and serve only to compare states. Where a molecule has no bound empty level, its LUMO is a state of its box. The dipole is the whole cell's, and is positive where its positive end is on top.", "in_order": [{"state": "the surface before the step", "is": "a minimum", "bonded_neighbours_Å": {"W110": "O94 1.73, O111 1.85, O119 1.86, O103 1.90, O114 1.92", "O127": "W115 1.69"}, "bader_charges_e": {"W110": 3.13, "O127": -0.79}, "gap_eV": {"r²SCAN+rVV10": 2.05, "HSE06-D3(BJ)": 2.95}, "band_edges_from_the_vacuum_eV": {"r²SCAN+rVV10": {"highest_filled": -8.37, "lowest_empty": -6.32}, "HSE06-D3(BJ)": {"highest_filled": -9.12, "lowest_empty": -6.17}}, "dipole_e_Å": -0.01}, {"state": "the arriving gas", "is": "a molecule of Si₂Cl₆", "lengths_Å": {"Si129–Si131": 2.33}, "bonded_neighbours_Å": {"Si129": "Cl136 2.03, Cl134 2.03, Cl135 2.03, Si131 2.33", "Si131": "Cl133 2.03, Cl132 2.03, Cl130 2.03, Si129 2.33"}, "bader_charges_e": {"Si129": 2.27, "Si131": 2.27}, "homo_lumo_gap_eV": {"r²SCAN+rVV10": 6.07, "HSE06-D3(BJ)": 6.81}}, {"state": "the adsorbed complex", "is": "a minimum off the path, the lowest that was found with the gas whole, which may lie at another site", "energy_eV": -0.75, "lengths_Å": {"Si129–Si131": 2.37, "Cl130–W110": 3.15, "Si129–O127": 2.78}, "bonded_neighbours_Å": {"W110": "O94 1.73, O111 1.84, O119 1.87, O103 1.90, O114 1.93", "O127": "W115 1.70", "Si129": "Cl135 2.03, Cl134 2.04, Cl136 2.05, Si131 2.37", "Cl130": "Si131 2.07", "Si131": "Cl132 2.03, Cl133 2.03, Cl130 2.07, Si129 2.37"}, "bader_charges_e": {"W110": 3.13, "O127": -0.88, "Si129": 2.31, "Cl130": -0.75, "Si131": 2.24, "sum over the atoms from the gas": 0.06}, "gap_eV": {"r²SCAN+rVV10": 1.96, "HSE06-D3(BJ)": 2.6}, "dipole_e_Å": 0.07}, {"state": "the surface after the step", "is": "a minimum", "energy_eV": -3.1, "lengths_Å": {"Si129–O127": 1.61, "Si131–W110": 3.17, "Si129–Si131": 4.73}, "bonded_neighbours_Å": {"W110": "O94 1.73, O103 1.80, O114 1.85, O111 1.89, O119 2.14, Cl133 2.93", "O127": "Si129 1.61, W115 1.88", "Si129": "O127 1.61, Cl134 2.01, Cl135 2.02, Cl136 2.04", "Si131": "O119 1.64, Cl132 2.01, Cl130 2.01, Cl133 2.06"}, "bader_charges_e": {"W110": 3.02, "O127": -1.39, "Si129": 3.12, "Si131": 3.11, "sum over the atoms from the gas": 1.76}, "gap_eV": {"r²SCAN+rVV10": 0.01, "HSE06-D3(BJ)": 0.02}, "dipole_e_Å": 0.5, "other_bonds_since_the_reactants": "W110–Cl133 and O119–Si131 formed"}]}, "structures": {"about": "Positions in Å of the reacting groups and the atoms that hold them, with the vacuum along +z. The slab is periodic in its plane, so two bonded atoms may be printed a cell apart. The minima and saddles are r²SCAN+rVV10's.", "the surface before the step": "O94 9.45 0.55 17.74; O103 8.31 2.32 19.68; W110 9.50 0.85 19.43; O111 10.89 2.06 19.65; O114 8.05 -0.19 20.11; W115 12.02 3.58 20.18; O119 10.61 -0.51 20.06; O127 11.75 3.50 21.85", "the surface after the step": "O94 9.56 0.49 17.78; O103 8.03 2.15 19.41; W110 9.37 0.94 19.44; O111 10.68 2.30 19.57; O114 8.24 -0.39 20.08; W115 12.04 3.58 19.89; O119 10.78 -0.18 20.60; O127 11.77 -6.75 21.74; Si129 11.57 -5.75 23.00; Cl130 12.37 0.66 23.07; Si131 10.63 0.09 22.22; Cl132 9.70 -1.34 23.27; Cl133 9.31 1.67 22.27; Cl134 11.19 -6.75 24.69; Cl135 13.26 -4.66 23.23; Cl136 9.96 -4.57 22.57"}, "run_times": ["search for the step's paths with the learned potential PET-MAD and D3(BJ), 2 runs (136 atoms): 10,667 to 18,497 s each on 16 vCPUs (Intel Xeon).", "first guesses at the step's saddles with the learned potential PET-MAD and D3(BJ), 2 runs (136 atoms): 500 to 689 s each on 16 vCPUs (AMD EPYC, Intel Xeon).", "searches for saddles and their ends with a learned potential, and not DFT, 6 runs (136 atoms): 47 to 732 s each on one shared H100.", "turning groups about their bonds, with no energies, 2 runs: 2 s each on 4 vCPUs (AMD EPYC, Intel Xeon).", "relaxations with a learned potential, and not DFT, 3 runs (136 atoms): 13 to 91 s each on one shared H100.", "checks of the proposed structures with the learned potential PET-MAD and D3(BJ), 3 runs (136 atoms): 38 to 307 s each on 8 vCPUs (AMD EPYC, Intel Xeon).", "r²SCAN+rVV10 relaxation in our DFT code, with the learned potential PET-MAD choosing the steps, 11 runs (128 to 136 atoms): 126 to 2,319 s each on 16 vCPUs (AMD EPYC, Intel Xeon).", "r²SCAN+rVV10 single point in our DFT code, with a search for lower electronic states, 11 runs (128 to 136 atoms): 225 to 1,913 s each on 16 vCPUs (AMD EPYC, Intel Xeon).", "r²SCAN+rVV10 relaxation of a molecule in our DFT code, with the learned potential PET-MAD choosing the steps (8 atoms): 18 s on 8 vCPUs (AMD EPYC).", "r²SCAN+rVV10 single point of a molecule in our DFT code, with a search for lower electronic states (8 atoms): 25 s on 8 vCPUs (AMD EPYC).", "r²SCAN+rVV10 search for saddles and their ends in our DFT code, with the learned potential PET-MAD choosing the steps, 2 runs (136 atoms): 31,748 to 41,353 s each on 16 vCPUs (Intel Xeon).", "search for the lowest product with the learned potential PET-MAD and D3(BJ) (136 atoms): 611 s on 16 vCPUs (AMD EPYC).", "rev-vdW-DF2 single point of a molecule in our DFT code, with a search for lower electronic states (8 atoms): 36 s on 8 vCPUs (Intel Xeon).", "RPBE single point of a molecule in our DFT code, with a search for lower electronic states (8 atoms): 17 s on 8 vCPUs (Intel Xeon).", "HSE06-D3(BJ) single point of a molecule in our DFT code, with a search for lower electronic states (8 atoms): 10 s on one H200.", "rev-vdW-DF2 single point in our DFT code, with a search for lower electronic states, 4 runs (128 to 136 atoms): 126 to 1,233 s each on 16 vCPUs (AMD EPYC, AMD EPYC 9755, Intel Xeon).", "RPBE single point in our DFT code, with a search for lower electronic states, 4 runs (128 to 136 atoms): 192 to 1,054 s each on 16 vCPUs (Intel Xeon, Intel Xeon 6975P-C).", "HSE06-D3(BJ) single point in our DFT code, with a search for lower electronic states (128 atoms): 3,802 s on 16 vCPUs (Intel Xeon).", "HSE06-D3(BJ) single point in our DFT code, with a search for lower electronic states, 3 runs (136 atoms): 35 to 147 s each on one H100.", "r²SCAN+rVV10 force constants by finite differences in our DFT code, 4 runs (128 to 136 atoms): 1,836 to 4,605 s each on 16 vCPUs (AMD EPYC, AMD EPYC 9755, Intel Xeon).", "r²SCAN+rVV10 force constants by finite differences in our DFT code (8 atoms): 246 s on 8 vCPUs (Intel Xeon).", "ωB97M-V single point in our DFT code, with a search for lower electronic states, 2 runs (136 atoms): 102 to 104 s each on one H100."]}